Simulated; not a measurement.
{"formula": "Ba3MgAg3", "space_group": "C2/m", "property": "relaxed structure and formation energy", "method": {"name": "r²SCAN", "program": "dft", "known_error": "On alloys and other crystals with few anions or none in our tests, it missed measured formation enthalpies by 0.05 eV per atom and volumes by 1.5% on average. Its competing phases and elements may have used any of our builds. Put on one zero, their energies agreed within 0.13 meV per atom in nine of ten, but about one magnetic run in fifty ended in another state."}, "notes": ["A learned potential took the relaxation's first steps, and DFT finished it. No distortion of lower symmetry was looked for, except any that an order of spins or orbitals brings, so the crystal may be unstable against one.", "The hull is built from a list of measured and predicted phases of these elements, in the same method. Most of those were relaxed by a learned potential and then loosely by DFT, which in a few left the potential's cell as it was.", "In our tests the cohesive energies of 22 transition metals missed by 0.4 eV per atom on average, and a compound carries its elements' errors in proportion.", "The states at the Fermi level are averaged over about 0.1 eV.", "A label such as Ba1 counts that element's sites, in the structure's order.", "The formation energy is relative to bcc Ba, hcp Mg and fcc Ag.", "Our list of phases has no other structure of this formula, so none was compared."], "structure": {"cell": {"a": 13.144, "b": 4.722, "c": 16.591, "beta": 110.69}, "sites": [["Ba", "4i", 0.0219, 0, 0.3808], ["Ba", "4i", 0.1004, 0, 0.9223], ["Ba", "4i", 0.241, 0, 0.2355], ["Mg", "4i", 0.2537, 0, 0.5795], ["Ag", "4i", 0.377, 0, 0.4607], ["Ag", "4i", 0.4009, 0, 0.9215], ["Ag", "4i", 0.4488, 0, 0.7627]], "relaxed_in": "r²SCAN", "before_relaxation": {"source": "a calculated one from the Alexandria database", "space_group": "C2/m", "cell": {"a": 12.908, "b": 4.83, "c": 16.731, "beta": 110.61}, "sites": [["Ba", "4i", 0.0237, 0, 0.3826], ["Ba", "4i", 0.1011, 0, 0.9217], ["Ba", "4i", 0.2441, 0, 0.2337], ["Mg", "4i", 0.2553, 0, 0.5841], ["Ag", "4i", 0.3727, 0, 0.4594], ["Ag", "4i", 0.3975, 0, 0.9217], ["Ag", "4i", 0.4487, 0, 0.7616]]}}, "values": {"formation_energy_eV_per_atom": -0.229, "energy_above_hull_meV_per_atom": 16, "cohesive_energy_eV_per_atom": 2.58, "band_gap_eV": 0.0, "states_at_fermi_level_per_eV_per_atom": 0.66, "unenhanced_sommerfeld_coefficient_mJ_per_K2_per_mol_of_atoms": 1.55, "density_g_per_cm3": 5.24, "volume_Å3_per_atom": 34.41, "magnetic_order": "none", "dimensions_of_bonding": 3, "is_polar": false, "nearest_neighbours_Å": {"Mg–Ag": 2.86, "Ag–Ag": 2.92, "Ba–Ag": 3.43}, "neighbours": {"Ba1": "6 Ag (2 at 3.43, 2 at 3.47 and 2 at 3.57 Å), 4 Mg (1 at 3.61, 2 at 3.65 and 1 at 3.90 Å) and 4 Ba (1 at 4.19, 2 at 4.33 and 1 at 4.36 Å)", "Ba2": "7 Ag at 3.51 to 3.95 Å and 6 Ba at 4.29 to 4.54 Å", "Ba3": "6 Ag (5 at 3.44 to 3.53 and 1 at 4.07 Å), 2 Mg at 3.85 Å and 6 Ba at 4.32 to 4.54 Å", "Mg": "4 Ag (2 at 2.86, 1 at 2.96 and 1 at 3.21 Å), 2 Mg at 3.52 Å and 6 Ba at 3.61 to 3.90 Å", "Ag1": "3 Mg (2 at 2.86 and 1 at 2.96 Å), 1 Ag at 3.03 Å and 5 Ba (2 at 3.43, 1 at 3.53 and 2 at 3.57 Å)", "Ag2": "2 Ag at 2.92 and 2.96 Å (113° apart) and 7 Ba (6 at 3.51 to 3.53 and 1 at 3.95 Å)", "Ag3": "1 Ag at 2.92 Å, 1 Mg at 3.21 Å and 7 Ba (6 at 3.44 to 3.58 and 1 at 4.07 Å)"}, "lowest_mixture_of_other_formulas": [{"formula": "BaAg", "space_group": "Pnma", "share_of_atoms": 0.714, "formation_energy_eV_per_atom": -0.267, "structure_is_from": "the Materials Project"}, {"formula": "BaMg2Ag", "space_group": "Cmcm", "share_of_atoms": 0.286, "formation_energy_eV_per_atom": -0.19, "structure_is_from": "Alexandria"}], "energy_above_that_mixture_meV_per_atom": 16}, "notes_on_the_results": {"notes": ["The relaxed crystal is itself among the listed phases, one from Alexandria.", "No lower state came from starting with parallel or opposed spins."]}, "run_times": {"relaxation_and_ground_state": ["The learned potential PET-MAD, first guess at the structure, which DFT may not use (14 atoms): 16 s on 4 vCPUs (AMD EPYC).", "r²SCAN single point, 2 runs (14 atoms): 17 s (80 k-points, light settings) and 69 s (25 k-points, spin-polarised) on 4 vCPUs (AMD EPYC).", "r²SCAN single point, 11 runs: from 9 s (14 atoms, 96 k-points, light settings) to 5.8 min (28 atoms, 48 k-points, spin-polarised, light settings) on 16 vCPUs, summing to 9.4 min.", "r²SCAN relaxation (14 atoms, 108 k-points, 5 steps): 23 s on 16 vCPUs (AMD EPYC).", "r²SCAN single point with band energies (14 atoms, 108 k-points, bands at 144 k-points): 30 s on 16 vCPUs (AMD EPYC).", "Together these used 2.8 vCPU-hours."]}}